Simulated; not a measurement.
{"formula": "Mn3Fe(PO4)6", "space_group": "R3", "property": "band gap", "method": {"name": "HSE06, without phonons or spin–orbit coupling", "program": "dft", "known_error": "In our tests HSE06 and r²SCAN disagreed on which magnets are half-metals, as on Co₂MnSi and Co₂FeSi, and we have no test of one spin's gap against measurement."}, "notes": ["HSE06 exaggerates a metal's splitting of the spins, and can make a half-metal of one that really has no such gap, or no moments.", "The calculation keeps the crystal's symmetry, so it could miss a gap that needs orbitals or charges to order, or atoms to pair.", "The remaining notes are on the crystal's structure and ground state.", "r²SCAN+U can choose the wrong magnetic order, or give one to a crystal that really has none."], "caution": "Some of these results are doubtful; see the notes after them.", "structure": {"cell": {"a": 8.092, "c": 21.516}, "sites": [["Mn", "3a", 0, 0, 0], ["Mn", "3a", 0, 0, 0.2114], ["Mn", "3a", 0, 0, 0.4919], ["Fe", "3a", 0, 0, 0.7055], ["P", "9b", 0.0016, 0.7171, 0.6018], ["P", "9b", 0.0029, 0.2842, 0.1015], ["O", "9b", -0.0018, 0.1915, 0.1641], ["O", "9b", 0.0081, 0.8114, 0.54], ["O", "9b", 0.0297, 0.1969, 0.4393], ["O", "9b", 0.0881, 0.2166, 0.0501], ["O", "9b", 0.0941, 0.226, 0.7555], ["O", "9b", 0.1658, 0.6973, 0.9311], ["O", "9b", 0.2012, 0.7562, 0.3203], ["O", "9b", 0.2031, 0.7588, 0.6165]], "relaxed_in": "r²SCAN+U (U = 1.7 eV on Mn and 2.5 eV on Fe)", "starting_structure": "a calculated one from the Alexandria database"}, "values": {"band_gap_eV": 0.0, "gap_of_one_spin_eV": 3.23, "sizes_of_the_largest_moments_within_atomic_spheres_μB": {"Fe": 3.57, "Mn": 2.63, "O": 0.15}}, "ground_state": {"method": "r²SCAN+U", "program": "dft", "energy_above_hull_meV_per_atom": 103, "band_gap_eV": 0.0, "magnetic_order": "ferromagnetic", "kind_of_order_is_decided_in_this_method": false}, "notes_on_the_results": {"notes": ["The bands touch, cross or nearly do, so any gap is under 0.05 eV.", "The band edges aren't followed once the gap has closed, so how far the bands overlap or have crossed is unknown.", "It is a half-metal in HSE06: the minority spin has a gap of 3.23 eV, with the Fermi level about 0.3 eV above the gap's lower edge.", "HSE06's state is the lower of two that were found with the d or f orbitals filled differently, by 2 meV per atom.", "In r²SCAN+U it is a half-metal too.", "The remaining notes are on the crystal's structure and ground state.", "The magnetic order is undecided, since the lowest states are too close to rank with confidence.", "The Mn ions lie on a symmetry axis and, by a rough count from the net moment, may have their d level partly filled. Uniform strains that split it led to no clearly lower state, but no run started from a Jahn–Teller distortion that alternates from ion to ion. So r²SCAN+U could have missed a gap that needs such a distortion, or an order of the orbitals or charges.", "The ground state's Fermi level lies less than 0.1 eV below a gap of about 0.4 eV, with 1 hole between them for every 34 atoms.", "The crystal comes out as a metal with its U, which suits insulators: a U favours moments, and an order of charges or orbitals that would open a gap can be missed."]}, "run_times": {"this_property": ["HSE06 single point with band energies, 2 runs (34 atoms, 50 k-points, bands at 9 k-points, spin-polarised): 2.9 to 3.2 min each on 32 vCPUs (AMD EPYC).", "PBEsol+U single point, 6 runs (34 atoms, 9 k-points, spin-polarised): 13 to 29 s each on 4 vCPUs (AMD EPYC), summing to 2.4 min.", "PBEsol+U search for the lowest filling of the orbitals (34 atoms, 9 k-points, spin-polarised, light settings): 3.2 min on 4 vCPUs (AMD EPYC).", "Together these used 3.6 vCPU-hours."]}}